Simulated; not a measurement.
{"formula": "CaSc5Ga6", "space_group": "C2/m", "property": "plasma frequency and Fermi velocity", "method": {"name": "r²SCAN", "program": "The DFT code and BoltzTraP2 26.3.1", "known_error": "In our tests on 28 metals, its plasma frequencies missed the measured ones by 13% in the median and were mostly too high, most of all in the magnets Fe and FeSn, at 1.7 and 2.6 times the measured."}, "notes": ["BoltzTraP2 interpolated the bands from 270 irreducible k-points. The sums over the Fermi surface are at 300 K, without spin–orbit coupling. The plasma frequency is Drude's, unscreened. All electrons are taken to have one mean free path λ, which isn't calculated. Correlations that make electrons heavier are left out."], "structure": {"cell": {"a": 15.146, "b": 6.572, "c": 4.886, "beta": 107.21}, "sites": [["Ca", "2a", 0, 0, 0], ["Sc", "2b", 0, 0.5, 0], ["Sc", "4i", 0.1572, 0, 0.6237], ["Sc", "4i", 0.3308, 0, 0.3747], ["Ga", "4h", 0, 0.274, 0.5], ["Ga", "8j", 0.1754, 0.2617, 0.1268]], "relaxed_in": "r²SCAN", "starting_structure": "a calculated one from the Alexandria database"}, "values": {"plasma_frequency_eV": 3.24, "rms_fermi_velocity_1e5_m_per_s": 4.01, "resistivity_times_mean_free_path_1e-16_ohm_m2": 20.9, "lowest_plasma_frequency_eV": 3.03, "highest_plasma_frequency_eV": 3.39, "resistivity_times_mean_free_path_along_best_axis_1e-16_ohm_m2": 17.3, "resistivity_times_mean_free_path_along_worst_axis_1e-16_ohm_m2": 23.7}, "ground_state": {"method": "r²SCAN", "program": "dft", "energy_above_hull_meV_per_atom": 69, "magnetic_order": "none"}, "notes_on_the_results": {"notes": ["The plasma frequency is 3.39 eV along b, 3.29 at 13° from the normal to the bc plane and 3.03 at 13° from c, with a root mean square of 3.24. On their own k-mesh, these sums have 0.48 states per eV and atom at the Fermi level.", "The resistivity times λ is 17.3 × 10⁻¹⁶ Ω m² at 15° from the normal to the bc plane, 22.9 along b and 23.7 at 15° from c, with a harmonic mean of 20.9."]}, "run_times": {"this_property": ["r²SCAN single point with band energies, 3 runs (12 atoms, 192 k-points): from 15 s (bands at 95 k-points) to 23 s (bands at 270 k-points) on 16 vCPUs (AMD EPYC), summing to 59 s.", "BoltzTraP2, band interpolation and Boltzmann transport, 2 runs (12 atoms): 5 s (5 bands, 95 irreducible k-points) and 5 s (6 bands, 270 irreducible k-points) on 4 vCPUs (Intel Xeon).", "Together these used 16 vCPU-minutes."]}}